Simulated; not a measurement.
{"formula": "Cu2SnS2", "space_group": "Pm", "property": "spin–orbit splittings at the band edges", "method": {"name": "r²SCAN with spin–orbit coupling", "program": "dft", "known_error": "In our tests on 11 semiconductors with no atom heavier than tellurium, r²SCAN's split-off energies were typically 5% under the measured ones (in Carrier and Wei, arXiv:cond-mat/0403409), while its gaps are usually too narrow, and its spin splittings have had only one test against measurement (Sakano et al., arXiv:1205.3005)."}, "notes": ["The bands, and so the gap, were made self-consistent with spin–orbit coupling, with no atom moved.", "Coordinates of k are in the reciprocal axes of the conventional cell.", "The remaining notes are on the crystal's structure and ground state.", "r²SCAN puts Cu's and Ag's filled d levels too high, so such a compound's gap is typically 0.6 to 1.1 eV too narrow, and can close."], "caution": "Some of these results are doubtful; see the notes after them.", "values": {"r²SCAN_gap_without_the_coupling_eV": 0.69, "r²SCAN_gap_with_the_coupling_eV": 0.66, "valence_top_at": "near k = (0.05, 0, −0.02)", "conduction_bottom_at": "near k = (0.01, 0, 0.17)", "valence_spin_splitting_meV": 5, "valence_spin_splitting_coefficient_α_eV_Å": 0.08, "conduction_spin_splitting_meV": 56}, "structure": {"cell": {"a": 4.289, "b": 3.869, "c": 6.351, "beta": 109.23}, "sites": [["Cu", "1a", 0, 0, 0], ["Cu", "1b", 0.359, 0.5, 0.9006], ["Sn", "1a", 0.6546, 0, 0.4091], ["S", "1a", 0.4754, 0, 0.7646], ["S", "1b", 0.2089, 0.5, 0.2111]], "relaxed_in": "r²SCAN", "starting_structure": "a calculated one from the Alexandria database"}, "ground_state": {"method": "r²SCAN", "program": "dft", "energy_above_hull_meV_per_atom": 108, "magnetic_order": "none"}, "notes_on_the_results": {"notes": ["r²SCAN's gap with the coupling, 0.66 eV, is well under HSE06's with spin–orbit coupling, 1.17, which can make the spin splittings many times too large.", "Without the coupling, neither edge is a threefold level that lies clear of the other bands, so no split-off energy is given.", "Spins at the valence edge: the band's two branches lie 5.3 meV apart. The edge lies 0.076 Å⁻¹ from Γ, where time reversal makes them meet, and 2.0 meV higher than the band there. Near Γ they part by 2αk, with a linear coefficient α of 0.08 eV Å along [0 1 0], under 0.05 roughly along [3 0 −1], and next to nothing at right angles to both. The edge was found in a direction in which α is under 0.05 eV Å. The spins turn the opposite way to k as k goes round the point, in Dresselhaus's pattern. Their component along any one axis makes up at most 84% of their squared length, with each direction of k weighted by its splitting squared. Rashba's pattern makes up 14% of the spins' squared length, with the same weights.", "Spins at the conduction edge: the band's two branches lie 56 meV apart. The edge lies 0.181 Å⁻¹ from Γ, where time reversal makes them meet, and 49 meV lower than the band there. The mean of the two branches is lower at the edge too, and without the coupling the edge already lies 0.13 Å⁻¹ from Γ. So it has been moved by something besides the splitting, and no linear coefficient describes it. Close to Γ the band's branches part by 2αk, with α of 0.23 eV Å along [1 0 3] and next to nothing across it, which doesn't count as the edge's."]}, "run_times": {"this_property": ["r²SCAN+SOC single point with band energies (5 atoms, 150 k-points, with a search for the band edges over many further k-points): 15 s on 16 vCPUs (AMD EPYC)."]}}